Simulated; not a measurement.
{"formula": "Ba2LaFe3O9", "space_group": "P-3m1", "property": "altermagnetism and spin splitting", "method": {"name": "r²SCAN+U (U = 2.5 eV on Fe)", "program": "dft", "known_error": "Its classing of a given order agreed with a second analysis for all 137 antiferromagnets in our tests, so it is as sure as the calculated order and structure."}, "notes": ["These values belong to the calculated collinear order, which may well not be the real one, and another order would have others.", "The remaining notes are on the crystal's structure and ground state.", "In our tests on oxides, the gap in r²SCAN with a U missed measured ones by 0.5 eV on average, and was about as often too wide as too narrow.", "r²SCAN+U can choose the wrong magnetic order, or give one to a crystal that really has none."], "caution": "The crystal's structure or ground state is in some doubt; see the notes after the results.", "structure": {"cell": {"a": 5.577, "c": 6.817}, "sites": [["Ba", "2d", "1/3", "2/3", 0.3364], ["La", "1a", 0, 0, 0], ["Fe", "1b", 0, 0, 0.5], ["Fe", "2d", "1/3", "2/3", 0.8317], ["O", "3e", 0.5, 0, 0], ["O", "6i", 0.1639, 0.8361, 0.681]], "relaxed_in": "r²SCAN+U (U = 2.5 eV on Fe)", "starting_structure": "a calculated one from the Materials Project"}, "values": {"is_altermagnet": false, "largest_spin_moment_within_a_sphere_μB": 3.77}, "ground_state": {"method": "r²SCAN+U", "program": "dft", "energy_above_hull_meV_per_atom": 19, "magnetic_order": "antiferromagnetic"}, "notes_on_the_results": {"notes": ["In the calculated order, spins are opposed in half of the Fe1–Fe2 pairs at 3.93 Å and in none of the Fe2–Fe2 pairs at 3.95 Å. An element's sites are numbered as they come in the structure. The real crystal's pattern can be another.", "It isn't an altermagnet, since a translation takes one spin's atoms to the other's, which makes the two spins' bands the same at every k-point. None of the orders that were searched is one.", "The remaining notes are on the crystal's structure and ground state.", "In its magnetic order, a distortion shifts atoms by up to 0.05 Å, which is averaged out in the structure that is given."]}}